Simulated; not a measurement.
{"formula": "CuScSnS3", "space_group": "P2_1/m", "property": "refractive index and optical absorption", "method": {"name": "r²SCAN by independent particles, moved to HSE06's gap, without excitons, local fields, phonons or spin–orbit coupling", "program": "dft", "known_error": "In our tests on 54 crystals with direct gaps over 1.2 eV, it missed the refractive index measured below the gap by 3% on average, while Abbe numbers were about a quarter too high, and absorption near the edge was often only half the measured."}, "notes": ["The onsets share the error of HSE06's gap. In our tests on 80 compounds of Cu or Ag, HSE06 missed the measured gap by 0.35 eV on average, and was usually too narrow.", "The remaining notes are on the crystal's structure and ground state.", "r²SCAN puts Cu's and Ag's filled d levels too high, so such a compound's gap is typically 0.6 to 1.1 eV too narrow, and can close."], "caution": "Some of these results are doubtful; see the notes after them.", "values": {"refractive_index_at_long_wavelengths": 3.01, "electronic_permittivity": 9.05, "refractive_index_at_589_nm": 3.44, "refractive_index_at_589_nm_by_polarisation": {"at 41° from a": 3.36, "at 25° from c": 3.47, "along b": 3.49}, "birefringence_at_long_wavelengths": 0.09, "birefringence_at_589_nm": 0.135, "abbe_number": null, "onset_of_direct_absorption_at_1_per_μm_eV": 2.29, "onset_above_band_gap_eV": 0.71, "onset_of_direct_absorption_at_10_per_μm_eV": 2.93, "direct_absorption_at_589_nm_per_μm": 0.053, "efficiency_of_an_ideal_solar_cell_0.5_μm_thick_by_direct_absorption_percent": 11.0}, "structure": {"cell": {"a": 3.849, "b": 9.764, "c": 6.662, "beta": 105.82}, "sites": [["Cu", "2e", 0.4496, 0.25, 0.9434], ["Sc", "2a", 0, 0, 0], ["Sn", "2e", 0.5986, 0.25, 0.5056], ["S", "2e", 0.0596, 0.25, 0.1491], ["S", "4f", 0.3795, 0.0578, 0.7375]], "relaxed_in": "r²SCAN", "starting_structure": "a calculated one from the Alexandria database"}, "ground_state": {"method": "r²SCAN", "program": "dft", "energy_above_hull_meV_per_atom": 39, "magnetic_order": "none"}, "notes_on_the_results": {"notes": ["Every transition is moved up by 0.66 eV, which makes the least direct gap 2.09 eV, as in HSE06. The band gap in HSE06 is 1.58 eV, and without phonons nothing is absorbed between the two.", "The transition across r²SCAN's least direct gap, at Γ, is weak: its Kane energy 2|p|²/m is 0.04 eV, as a mean over polarisations. The first transition at that point whose mean Kane energy is 1 eV or more lies 0.76 eV higher.", "Some polarisation reaches 1 per μm at 2.26 eV, and at 2.43 eV all of them do, a spread of 0.17 eV. The first polarisation lies at 4° from a and the last at 29° from c, 74° apart.", "Up to 9 eV, the mean ε₂, smoothed by 0.1 eV, has a peak of 17 at 3.6 eV.", "Light of 589 nm lies above the direct gap, so the index there is the real part of a complex one, which we haven't tested and which can change fast with the wavelength. The mean index rises by 0.4289 from 656 to 486 nm, for an Abbe number of 5.7, which doesn't count, since the crystal absorbs at or near those wavelengths.", "Sunlight (AM1.5G) offers 26.1 mA/cm² above the band gap of 1.58 eV, of which a film 500 nm thick on a mirror, with no reflection at its front, absorbs 9.5 by direct transitions. With only the radiative loss of a perfect absorber with that gap, a film's efficiency would be 11.0%. With so indirect a gap a real film also absorbs with a phonon's help, as silicon does, and could be far more efficient."]}, "run_times": {"this_property": ["HSE06 single point with band energies (12 atoms, 64 k-points, bands at 1 k-point): 23 s on 16 vCPUs (AMD EPYC).", "r²SCAN single point with independent-particle optics (12 atoms, 80 k-points, 40-point k-mesh for the optics, 119 bands, k·p interpolation between the k-points): 76 s on 4 vCPUs (AMD EPYC).", "r²SCAN single point with independent-particle optics (12 atoms, 80 k-points, 1 k-point for the optics, 28 empty bands): 28 s on 4 vCPUs (AMD EPYC).", "Together these used 13 vCPU-minutes."]}}